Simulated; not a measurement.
{"material": "amorphous Ta₀.₇La₀.₃O₂.₂ on monolayer WSe₂", "family": "amorphous insulators on monolayer channels", "design": {"channel": "WSe2", "host": "Ta", "guest": "La", "share": 0.3, "nitrogen": 0}, "what": "one periodic stack of amorphous Ta₀.₇La₀.₃O₂.₂ and monolayer WSe₂, with two interfaces", "formula": "La11Ta25W12H8O83Se24", "method": "A stack is periodic, with one perfect trigonal prismatic sheet of 12 formula units between the two faces of a film of the insulator. The film was melted and quenched alone by the learned potential PET-MAD, with every mass set to 25 u, and four hydrogens on each face, which extra anions balance (two H₂O in an oxide). Restraints kept it within 21 Å, the anions apart, and each hydrogen on an anion near its face. That potential, with D3's dispersion, laid the sheet on the film and set the stack's height. Then r²SCAN+rVV10 relaxed its atoms for up to about eight steps at Γ, and r²SCAN at one other k-point lined up the sheet and the film's middle by the potentials at their atoms. The insulator's edges are medians over 6 cells of the glass alone, which PET-MAD quenched and r²SCAN relaxed. They are from PBE0 with 1/ε∞ of exact exchange, in one snapshot of PET-MAD's zero-point and 300 K vibrations. The sheet is cut from the 2H crystal, as r²SCAN+rVV10 relaxes that. Its edges are the free sheet's in HSE06, each moved as spin–orbit coupling moves r²SCAN's. The code is our DFT code, but for the crystal, the spin–orbit shifts and the glass's ε∞, which are VASP's.", "check_against_measurements": {"summary": "This method failed its check, against 20 barriers for holes by photoemission on MoS₂ and WS₂ of one or more layers. A change of insulator was 1.31 eV off (root mean square), where 0.5 was allowed and predicting no change gives 1.28. The values were 1.0 eV off, and the worst, one each of TiO₂ and ZnO, 2.5 eV. Three changes of channel on silica were 0.95 eV off, against 0.57. Six conduction edges by internal photoemission were from 0.4 eV too low to 1.4 eV too high. These figures are from before hydrogen was tethered to the anions in the melt. The channel's gap, which the barrier for electrons subtracts, is unchecked, as are the density, the permittivity and the bonds.", "properties": {}}, "caveats": ["The barriers rest on the dipoles of the film's faces, which the potential and the assumed amount of hydrogen set, and the standard errors leave that out. The potential feels no long-range field, and nothing keeps a film unpolarised. So a stack's barriers are for the film's middle, between faces whose own can differ by 2 eV. An insulator that is grown on a sheet may meet it quite differently, and its screening of the sheet's gap isn't included.", "A stack has a gap if r²SCAN gives it over 0.3 eV at its one k-point. The others are averaged in, and the mean is unsound if they are the majority.", "By our own rule, a cell is partly crystallised if its cations' strongest Bragg peak is over half a perfect crystal's. Glassy ones have 0.15 to 0.4 of it, and some lie between.", "The hybrid's gaps of these glasses can miss those of real films by about 2 eV either way. Silica's is 9.9 eV against a measured 8.9 (Afanas'ev and Stesmans, 2000).", "The quick quench leaves defects in some films, such as molecules of water, or silicon with under four anions."], "this_stack": {"electron_barrier_ev": 1.201, "hole_barrier_ev": 2.759, "r2scan_gap_at_one_k_point_ev": 2.268}, "mean_of_all_stacks": {"electron_barrier_ev": 1.087, "hole_barrier_ev": 2.877, "percent_with_a_gap": 100.0}, "partly_crystallised": false, "strongest_bragg_peak_of_the_cations": 0.23, "closest_pair_across_without_hydrogen": {"atoms": "Se–O", "angstrom": 3.11}, "hydrogens_on_no_anion": 0, "oxygens_with_two_or_more_hydrogens": 1, "quench_ps": 13.8, "structure_from_learned_potential": {"lattice_angstrom": [[11.424, 0.0, 0.0], [-5.712, 9.894, 0.0], [0.0, 0.0, 25.065]], "sites_fractional": [["W", 0.1531, 0.6444, 0.0537], ["Se", 0.8196, 0.3108, 0.9885], ["Se", 0.8219, 0.3134, 0.1206], ["W", 0.322, 0.9781, 0.053], ["Se", 0.9874, 0.6442, 0.987], ["Se", 0.9874, 0.6464, 0.12], ["W", 0.1542, 0.1458, 0.0527], ["Se", 0.8206, 0.8118, 0.9866], ["Se", 0.8215, 0.8119, 0.1193], ["W", 0.3204, 0.4793, 0.0533], ["Se", 0.9863, 0.1453, 0.9874], ["Se", 0.9883, 0.1449, 0.1195], ["W", 0.4865, 0.8112, 0.0539], ["Se", 0.1531, 0.478, 0.9868], ["Se", 0.1543, 0.4787, 0.1201], ["W", 0.4879, 0.313, 0.054], ["Se", 0.1556, 0.9789, 0.9863], ["Se", 0.1547, 0.9779, 0.1172], ["W", 0.6541, 0.6451, 0.0531], ["Se", 0.322, 0.3134, 0.9872], ["Se", 0.3195, 0.3117, 0.1196], ["W", 0.8207, 0.9783, 0.0535], ["Se", 0.4873, 0.6457, 0.9869], ["Se", 0.4877, 0.645, 0.1197], ["W", 0.6539, 0.1462, 0.055], ["Se", 0.3194, 0.8095, 0.9875], ["Se", 0.3201, 0.8117, 0.1201], ["W", 0.821, 0.4793, 0.0539], ["Se", 0.4891, 0.1467, 0.9884], ["Se", 0.4859, 0.1453, 0.1206], ["W", 0.9871, 0.8109, 0.0525], ["Se", 0.6539, 0.4776, 0.9873], ["Se", 0.6543, 0.4799, 0.1202], ["W", 0.9878, 0.3125, 0.0539], ["Se", 0.6528, 0.9805, 0.9887], ["Se", 0.6543, 0.9779, 0.1203], ["O", 0.6135, 0.1494, 0.3472], ["O", 0.5885, 0.7017, 0.7951], ["O", 0.0371, 0.8615, 0.8453], ["Ta", 0.8605, 0.7066, 0.7005], ["Ta", 0.5864, 0.0342, 0.7145], ["Ta", 0.5894, 0.0582, 0.4108], ["Ta", 0.6803, 0.8188, 0.4784], ["O", 0.8615, 0.118, 0.3843], ["O", 0.7007, 0.3898, 0.5787], ["Ta", 0.6433, 0.4763, 0.6353], ["O", 0.1993, 0.71, 0.8255], ["O", 0.2374, 0.7484, 0.4844], ["O", 0.3782, 0.1966, 0.8778], ["Ta", 0.6021, 0.3371, 0.339], ["O", 0.4156, 0.5639, 0.7219], ["Ta", 0.2221, 0.0266, 0.5288], ["O", 0.4963, 0.712, 0.6408], ["O", 0.5987, 0.894, 0.4282], ["O", 0.0972, 0.3463, 0.4329], ["O", 0.9946, 0.3677, 0.3414], ["La", 0.8203, 0.6525, 0.3924], ["O", 0.2468, 0.3773, 0.332], ["O", 0.8039, 0.3988, 0.7781], ["Ta", 0.8951, 0.1308, 0.5564], ["O", 0.9445, 0.7009, 0.7636], ["O", 0.4911, 0.3467, 0.6657], ["O", 0.5258, 0.7206, 0.5251], ["La", 0.4598, 0.6172, 0.3723], ["O", 0.2121, 0.196, 0.6752], ["O", 0.0965, 0.0435, 0.2311], ["Ta", 0.4227, 0.601, 0.5829], ["O", 0.1954, 0.9167, 0.3618], ["O", 0.7166, 0.5472, 0.8568], ["Ta", 0.4485, 0.0988, 0.8451], ["O", 0.2715, 0.6349, 0.579], ["O", 0.7779, 0.1766, 0.5921], ["Ta", 0.8412, 0.9507, 0.3573], ["O", 0.8006, 0.8179, 0.7381], ["O", 0.8001, 0.7857, 0.5243], ["Ta", 0.7699, 0.4186, 0.8484], ["La", 0.808, 0.7784, 0.8359], ["Ta", 0.9218, 0.8413, 0.5819], ["O", 0.322, 0.5583, 0.8561], ["O", 0.1587, 0.1667, 0.4104], ["La", 0.2552, 0.9983, 0.6603], ["Ta", 0.058, 0.2596, 0.3595], ["O", 0.1241, 0.2683, 0.8639], ["O", 0.4319, 0.9627, 0.8867], ["O", 0.3086, 0.4327, 0.6353], ["O", 0.4651, 0.8099, 0.7424], ["O", 0.992, 0.5501, 0.5451], ["O", 0.5868, 0.4931, 0.3442], ["La", 0.5584, 0.4213, 0.4907], ["O", 0.9922, 0.8737, 0.6689], ["Ta", 0.2099, 0.2591, 0.5983], ["Ta", 0.343, 0.3718, 0.7163], ["O", 0.701, 0.2126, 0.6932], ["La", 0.1063, 0.4565, 0.8231], ["O", 0.9251, 0.2473, 0.7384], ["O", 0.6733, 0.8271, 0.3332], ["O", 0.9392, 0.8552, 0.3292], ["O", 0.0292, 0.2178, 0.6185], ["O", 0.624, 0.6535, 0.4381], ["Ta", 0.2194, 0.3055, 0.4684], ["Ta", 0.1564, 0.7143, 0.5542], ["O", 0.0883, 0.1796, 0.5254], ["O", 0.8321, 0.6731, 0.6162], ["O", 0.6863, 0.8795, 0.8729], ["O", 0.4759, 0.2527, 0.3984], ["Ta", 0.1395, 0.819, 0.797], ["O", 0.6341, 0.2469, 0.867], ["O", 0.0335, 0.6509, 0.407], ["O", 0.1604, 0.7614, 0.626], ["La", 0.9004, 0.397, 0.4274], ["O", 0.3295, 0.1941, 0.5773], ["O", 0.685, 0.1965, 0.4558], ["O", 0.3091, 0.7177, 0.3788], ["La", 0.2628, 0.6819, 0.6862], ["O", 0.7574, 0.4892, 0.4575], ["O", 0.5664, 0.2951, 0.265], ["O", 0.3783, 0.4417, 0.4385], ["La", 0.4505, 0.7832, 0.8412], ["Ta", 0.5882, 0.7395, 0.7231], ["O", 0.7963, 0.5054, 0.6854], ["O", 0.1045, 0.0166, 0.5887], ["O", 0.7829, 0.4329, 0.3542], ["O", 0.4432, 0.9742, 0.6686], ["O", 0.273, 0.1411, 0.3274], ["O", 0.7851, 0.0074, 0.5049], ["O", 0.9499, 0.4146, 0.6388], ["O", 0.9316, 0.3064, 0.5198], ["Ta", 0.2919, 0.0989, 0.4029], ["Ta", 0.2146, 0.7867, 0.4125], ["Ta", 0.115, 0.9832, 0.2995], ["O", 0.2873, 0.9999, 0.8014], ["La", 0.3717, 0.3833, 0.8481], ["La", 0.9457, 0.07, 0.6994], ["O", 0.4416, 0.3436, 0.7678], ["O", 0.1783, 0.9535, 0.4563], ["O", 0.2958, 0.4052, 0.5383], ["Ta", 0.885, 0.3761, 0.714], ["O", 0.9325, 0.4608, 0.8781], ["O", 0.1931, 0.8273, 0.7243], ["O", 0.2121, 0.347, 0.7653], ["O", 0.3117, 0.949, 0.557], ["O", 0.0116, 0.0562, 0.7978], ["O", 0.5463, 0.066, 0.7837], ["O", 0.011, 0.0961, 0.3163], ["O", 0.6566, 0.6213, 0.6862], ["O", 0.8602, 0.9671, 0.6011], ["O", 0.0628, 0.5182, 0.7337], ["O", 0.1583, 0.8679, 0.2577], ["O", 0.0534, 0.8174, 0.5383], ["O", 0.6957, 0.9498, 0.7041], ["O", 0.8417, 0.877, 0.4235], ["O", 0.4031, 0.9956, 0.4214], ["Ta", 0.859, 0.3714, 0.5753], ["O", 0.557, 0.5288, 0.58], ["O", 0.3245, 0.1944, 0.4792], ["H", 0.1239, 0.0114, 0.2005], ["H", 0.1882, 0.8139, 0.2762], ["H", 0.5645, 0.215, 0.2519], ["H", 0.2871, 0.3209, 0.3251], ["H", 0.0912, 0.2307, 0.8988], ["H", 0.0495, 0.0036, 0.8147], ["H", 0.7206, 0.9525, 0.8982], ["H", 0.0521, 0.141, 0.8198]]}, "structure_after_r2scan": {"lattice_angstrom": [[11.424, 0.0, 0.0], [-5.712, 9.894, 0.0], [0.0, 0.0, 25.065]], "sites_fractional": [["W", 0.1209, 0.6188, 0.0548], ["Se", 0.7869, 0.2841, 0.9891], ["Se", 0.7893, 0.2872, 0.1224], ["W", 0.2898, 0.9523, 0.0545], ["Se", 0.9547, 0.6189, 0.9878], ["Se", 0.9546, 0.6195, 0.1215], ["W", 0.1216, 0.1192, 0.0542], ["Se", 0.7886, 0.7856, 0.9876], ["Se", 0.7887, 0.7855, 0.1212], ["W", 0.288, 0.453, 0.0549], ["Se", 0.9541, 0.1192, 0.9881], ["Se", 0.9552, 0.1184, 0.1214], ["W", 0.4542, 0.7851, 0.0551], ["Se", 0.1209, 0.4522, 0.9882], ["Se", 0.1214, 0.4526, 0.1217], ["W", 0.4548, 0.2859, 0.0554], ["Se", 0.123, 0.9525, 0.9874], ["Se", 0.1221, 0.9515, 0.1195], ["W", 0.622, 0.619, 0.0545], ["Se", 0.2891, 0.2871, 0.9884], ["Se", 0.2871, 0.2856, 0.1215], ["W", 0.7881, 0.952, 0.0548], ["Se", 0.4552, 0.6193, 0.988], ["Se", 0.4554, 0.6189, 0.1214], ["W", 0.6214, 0.1199, 0.0564], ["Se", 0.2873, 0.7844, 0.988], ["Se", 0.2878, 0.7852, 0.1216], ["W", 0.7884, 0.4526, 0.0549], ["Se", 0.4568, 0.1206, 0.9894], ["Se", 0.4536, 0.119, 0.1225], ["W", 0.9547, 0.7851, 0.0542], ["Se", 0.6207, 0.451, 0.9881], ["Se", 0.6219, 0.453, 0.1217], ["W", 0.9547, 0.2858, 0.0552], ["Se", 0.6206, 0.9544, 0.9896], ["Se", 0.6216, 0.9513, 0.122], ["O", 0.6317, 0.176, 0.3448], ["O", 0.5951, 0.7061, 0.7945], ["O", 0.0437, 0.8673, 0.8447], ["Ta", 0.867, 0.7129, 0.6999], ["Ta", 0.5927, 0.0394, 0.7153], ["Ta", 0.6291, 0.0764, 0.4047], ["Ta", 0.6883, 0.8263, 0.4794], ["O", 0.8201, 0.1037, 0.3808], ["O", 0.7088, 0.3977, 0.5779], ["Ta", 0.6501, 0.4802, 0.6357], ["O", 0.2003, 0.7111, 0.8238], ["O", 0.2583, 0.7621, 0.4845], ["O", 0.3708, 0.1867, 0.8793], ["Ta", 0.6265, 0.3549, 0.3387], ["O", 0.4184, 0.5691, 0.723], ["Ta", 0.2373, 0.0342, 0.5292], ["O", 0.5053, 0.7165, 0.6413], ["O", 0.6016, 0.8896, 0.429], ["O", 0.108, 0.3468, 0.4313], ["O", 0.0088, 0.3698, 0.3411], ["La", 0.8388, 0.6667, 0.3925], ["O", 0.2739, 0.3965, 0.3279], ["O", 0.8274, 0.4082, 0.7805], ["Ta", 0.906, 0.1398, 0.5557], ["O", 0.9496, 0.7061, 0.7636], ["O", 0.4987, 0.3525, 0.6673], ["O", 0.5361, 0.7265, 0.5266], ["La", 0.4807, 0.6344, 0.373], ["O", 0.221, 0.2017, 0.6754], ["O", 0.1114, 0.0615, 0.2346], ["Ta", 0.431, 0.6048, 0.5833], ["O", 0.208, 0.9263, 0.361], ["O", 0.7375, 0.5577, 0.8598], ["Ta", 0.4487, 0.0973, 0.8454], ["O", 0.279, 0.6397, 0.5791], ["O", 0.7875, 0.1868, 0.5898], ["Ta", 0.8418, 0.9561, 0.3569], ["O", 0.8056, 0.8234, 0.7365], ["O", 0.8146, 0.7959, 0.524], ["Ta", 0.776, 0.4198, 0.8498], ["La", 0.8126, 0.7829, 0.8363], ["Ta", 0.9338, 0.8495, 0.5818], ["O", 0.3173, 0.5529, 0.8539], ["O", 0.1789, 0.178, 0.4091], ["La", 0.2621, 0.004, 0.6608], ["Ta", 0.0943, 0.2815, 0.3571], ["O", 0.0984, 0.2587, 0.8618], ["O", 0.4307, 0.9588, 0.8858], ["O", 0.3188, 0.4393, 0.6361], ["O", 0.471, 0.815, 0.7423], ["O", 0.0048, 0.5598, 0.5416], ["O", 0.6104, 0.5114, 0.3485], ["La", 0.5766, 0.4374, 0.4896], ["O", 0.0006, 0.8809, 0.6685], ["Ta", 0.2193, 0.2657, 0.5988], ["Ta", 0.3503, 0.379, 0.7176], ["O", 0.7071, 0.2193, 0.6938], ["La", 0.1, 0.4578, 0.8213], ["O", 0.9333, 0.2529, 0.7347], ["O", 0.6806, 0.8228, 0.3308], ["O", 0.9514, 0.8681, 0.3294], ["O", 0.0391, 0.2266, 0.618], ["O", 0.641, 0.66, 0.441], ["Ta", 0.2342, 0.3102, 0.469], ["Ta", 0.1695, 0.7217, 0.5532], ["O", 0.0984, 0.1883, 0.5249], ["O", 0.8402, 0.68, 0.6164], ["O", 0.6875, 0.8809, 0.8734], ["O", 0.4956, 0.2711, 0.3981], ["Ta", 0.1433, 0.8233, 0.796], ["O", 0.6305, 0.2511, 0.8658], ["O", 0.0548, 0.6668, 0.4075], ["O", 0.1676, 0.7686, 0.6244], ["La", 0.9255, 0.4174, 0.4279], ["O", 0.3395, 0.2019, 0.5767], ["O", 0.703, 0.2086, 0.4529], ["O", 0.3243, 0.726, 0.3779], ["La", 0.2707, 0.6881, 0.6854], ["O", 0.7775, 0.5005, 0.458], ["O", 0.5858, 0.3286, 0.2645], ["O", 0.3889, 0.4538, 0.4396], ["La", 0.4517, 0.7793, 0.8406], ["Ta", 0.5953, 0.7451, 0.7226], ["O", 0.803, 0.5101, 0.686], ["O", 0.1163, 0.0255, 0.5883], ["O", 0.8083, 0.4536, 0.3534], ["O", 0.4493, 0.9788, 0.6696], ["O", 0.2898, 0.1519, 0.3276], ["O", 0.7939, 0.0148, 0.505], ["O", 0.9556, 0.4243, 0.6366], ["O", 0.9463, 0.3164, 0.5187], ["Ta", 0.3189, 0.1116, 0.4018], ["Ta", 0.238, 0.8023, 0.4126], ["Ta", 0.128, 0.9916, 0.3013], ["O", 0.2931, 0.0051, 0.7977], ["La", 0.3484, 0.3645, 0.849], ["La", 0.9528, 0.0753, 0.6986], ["O", 0.4482, 0.3537, 0.7705], ["O", 0.2092, 0.9651, 0.4557], ["O", 0.3054, 0.4127, 0.5392], ["Ta", 0.8915, 0.3825, 0.7122], ["O", 0.9303, 0.4482, 0.8827], ["O", 0.1924, 0.8288, 0.7227], ["O", 0.2131, 0.3436, 0.7653], ["O", 0.3267, 0.9585, 0.5584], ["O", 0.0044, 0.054, 0.7979], ["O", 0.5521, 0.0687, 0.7844], ["O", 0.0168, 0.1086, 0.3219], ["O", 0.6624, 0.6247, 0.6861], ["O", 0.8723, 0.976, 0.6003], ["O", 0.0724, 0.5225, 0.7304], ["O", 0.1671, 0.8782, 0.2568], ["O", 0.0688, 0.8296, 0.5369], ["O", 0.7012, 0.955, 0.7038], ["O", 0.8505, 0.8894, 0.4231], ["O", 0.4304, 0.009, 0.4125], ["Ta", 0.8683, 0.3809, 0.5728], ["O", 0.5644, 0.5341, 0.5809], ["O", 0.3395, 0.2051, 0.4787], ["H", 0.1392, 0.0343, 0.2027], ["H", 0.1995, 0.8256, 0.2749], ["H", 0.5732, 0.2497, 0.2458], ["H", 0.3115, 0.3367, 0.3215], ["H", 0.0565, 0.2249, 0.8961], ["H", 0.0483, 0.0067, 0.8144], ["H", 0.7165, 0.9547, 0.8982], ["H", 0.0371, 0.1385, 0.8214]]}, "definitions": "The barrier for holes is the channel's valence edge less the insulator's, and that for electrons is the insulator's conduction edge less the channel's. By our own rule, the glass's valence edge passes over one filled level for every 20 anions, which in oxides usually puts it 0.2 to 0.7 eV under the highest, and with nitrogen can put it further. Its conduction edge passes over up to as many empty levels that are spread over fewer than ten atoms.", "run_times": ["r²SCAN and HSE06 on the channel in our DFT code, 2 runs (3 to 12 atoms): 24 to 45 s each on 16 vCPUs (AMD EPYC, Intel Xeon).", "melt, quench and vibrations of the glass with PET-MAD, 6 runs (96 atoms): 793 to 2,011 s each on 4 vCPUs (AMD EPYC, Intel Xeon).", "r²SCAN relaxation of the glass in our DFT code, 6 runs (96 atoms): 142 to 574 s each on 16 vCPUs (AMD EPYC, Intel Xeon).", "levels of the glass in our DFT code, once with HSE06 and twice with dielectric-dependent PBE0, 6 runs (96 atoms): 222 to 411 s each on 16 vCPUs (AMD EPYC, Intel Xeon).", "melt and quench of the film with PET-MAD, 16 runs (127 atoms): 1,519 to 6,025 s each on 4 vCPUs (AMD EPYC).", "relaxation of the sheet on the film with PET-MAD and D3, 16 runs (163 atoms): 320 to 909 s each on 4 vCPUs (AMD EPYC).", "r²SCAN+rVV10 relaxation of the stack in our DFT code, 16 runs (163 atoms): 74 to 170 s each on 16 vCPUs (AMD EPYC, Intel Xeon)."]}